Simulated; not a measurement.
{"formula": "LaMgAuSn", "space_group": "F-43m", "property": "orbital make-up of the electronic states", "method": {"name": "r²SCAN, with Löwdin's projections of the states", "program": "our DFT code", "known_error": "In our tests on 61 crystals, our DFT code and VASP agreed within 0.05 eV on a centre and 1 point on a share nine times in ten, but another choice of orbitals often changes a share by 10 to 60% of itself, and typically moves a centre by 0.1 eV, or by 0.3 for an early metal's d and 0.7 for a metal's p."}, "notes": ["Our DFT code projects the states on free atoms' orbitals, made orthogonal by Löwdin's method, and our own script averages over energy, so counts and shares are approximate.", "A shell's centre is the mean energy of the middle 80% of its filled states, over all its element's atoms, and its marks are the means around their 10% and 90% points. Its count includes its share of the bonds, so a formally empty shell has one too.", "Energies are from the Fermi level, and states are counted down to −12 eV, or −17 for La 5d, Sn 5s and Sn 5p. A shell may have gaps between its marks, so its centre is a mean and needn't be a level. Weight in a distant band can pull a mark far out, and the centre too.", "Densities of states are of both spins, and are converged to about 5%, except beside narrow peaks and in dips. Those at the Fermi level are averaged over about 0.1 eV, so beside a steep edge they take in its tail.", "The rest of the states lies in shells that aren't named, such as most elements' outer s, or in no orbital, as between the atoms. Most metals' empty p shells aren't projected on, so their neighbours' counts and shares take in part of that weight.", "The d shell of La is wide enough to take in part of the neighbours' states, so its weight in the filled states and at the Fermi level can be too high.", "The f shell of La is empty in the free atom, so its count is mixed in from other states, and its weight in the filled states and at the Fermi level depends much on the projection.", "These states are calculated without spin–orbit coupling, which would split Au 5d and Sn 5p."], "values": {"filled_shells": {"La 5d": {"electrons_per_atom": 2.5, "centre_eV": -2.84, "lower_mark_eV": -6.2, "upper_mark_eV": -0.7}, "La 4f": {"electrons_per_atom": 0.2, "centre_eV": -1.62, "lower_mark_eV": -4.6, "upper_mark_eV": -0.2}, "Au 5d": {"electrons_per_atom": 9.7, "centre_eV": -4.54, "lower_mark_eV": -5.0, "upper_mark_eV": -3.8}, "Sn 5s": {"electrons_per_atom": 1.5, "centre_eV": -7.38, "lower_mark_eV": -8.2, "upper_mark_eV": -3.9}, "Sn 5p": {"electrons_per_atom": 3.2, "centre_eV": -2.19, "lower_mark_eV": -4.9, "upper_mark_eV": -0.6}}, "states_at_the_fermi_level_per_eV_per_atom": 0.16, "mean_states_per_eV_per_atom_in_ranges_from_the_fermi_level": {"−1.5 to 0 eV": 0.42, "−0.3 to 0 eV": 0.28, "0 to 0.3 eV": 0.18, "0 to 1.5 eV": 0.65}, "shares_at_the_fermi_level_percent": {"La 5d": 30, "Sn 5p": 25, "La 4f": 11, "Au 5d": 3, "Sn 5s": 3, "the rest": 28}, "states_at_the_fermi_level_per_eV_per_atom_of_its_element": {"La 5d": 0.19, "La 4f": 0.071, "Au 5d": 0.02, "Sn 5s": 0.018, "Sn 5p": 0.16}}, "structure": {"cell": {"a": 7.372}, "sites": [["La", "4a", 0, 0, 0], ["Mg", "4b", 0.5, 0.5, 0.5], ["Au", "4c", 0.25, 0.25, 0.25], ["Sn", "4d", 0.75, 0.75, 0.75]], "relaxed_in": "r²SCAN", "starting_structure": "a calculated one from the Alexandria database"}, "ground_state": {"method": "r²SCAN", "program": "our DFT code", "energy_above_hull_meV_per_atom": 140, "magnetic_order": "none"}, "notes_on_the_results": {"notes": ["Within 1.5 eV of the Fermi level the density of states, per eV and atom and averaged over about 0.1 eV, is highest (1.53) at +1.40 eV. Within 1.5 eV of the Fermi level it is lowest (0.083) at +0.05 eV."]}, "run_times": {"this_property": ["Our DFT code, r²SCAN single point with density of states (4 atoms, 8×8×8 k-mesh, 16×16×16 k-mesh for the density of states): 21 s on 4 vCPUs (AMD EPYC)."]}}